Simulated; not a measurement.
{"formula": "C11H6ClO3P", "space_group": "P-1", "property": "Bader charges", "method": {"name": "r²SCAN+rVV10, with Bader's analysis of the density", "program": "our DFT code", "known_error": "In our tests on over 100 crystals, our DFT code's and VASP's mean charges of an element differed by 0.01 e in the median, and by about 0.3 e at most, in perchlorates, where our DFT code's match a calculation with all the electrons."}, "notes": ["Sites are numbered by element in the order of the structure's list, and are given only where an element's atoms differ by 0.05 e or more.", "A Bader charge is not an oxidation state: in a salt it's usually smaller, and in an alloy it also counts how the atoms share the space.", "Our own script averages the atoms' charges, and gives any maximum of the density on a bond between two like atoms of a non-metal or metalloid to those atoms.", "The remaining notes are on the crystal's structure and ground state.", "In a crystal of molecules, the gap in r²SCAN+rVV10 was typically 35 to 45% narrower than by G₀W₀ in our tests."], "structure": {"cell": {"a": 6.876, "b": 8.263, "c": 10.111, "alpha": 104.67, "beta": 101.11, "gamma": 113.16}, "sites": [["C", "2i", 0.1672, 0.2843, 0.1985], ["C", "2i", 0.1811, 0.1189, 0.1971], ["C", "2i", 0.1895, 0.4091, 0.3264], ["C", "2i", 0.2185, 0.08, 0.3215], ["C", "2i", 0.2239, 0.3714, 0.4553], ["C", "2i", 0.2389, 0.4987, 0.5849], ["C", "2i", 0.2403, 0.2041, 0.4547], ["C", "2i", 0.2641, 0.4626, 0.7099], ["C", "2i", 0.2737, 0.1698, 0.5883], ["C", "2i", 0.282, 0.2999, 0.711], ["C", "2i", 0.2857, 0.9989, 0.593], ["H", "2i", 0.1413, 0.314, 0.0999], ["H", "2i", 0.165, 0.0198, 0.0968], ["H", "2i", 0.1821, 0.5392, 0.3319], ["H", "2i", 0.2292, 0.9522, 0.3167], ["H", "2i", 0.2299, 0.6262, 0.583], ["H", "2i", 0.271, 0.5564, 0.8093], ["P", "2i", 0.4033, 0.1426, 0.8855], ["O", "2i", 0.2623, 0.8681, 0.4943], ["O", "2i", 0.3033, 0.277, 0.8419], ["O", "2i", 0.3222, 0.9809, 0.7289], ["Cl", "2i", 0.2576, 0.6945, 0.0929]], "relaxed_in": "r²SCAN+rVV10", "starting_structure": "a measured one from the Crystallography Open Database"}, "values": {"mean_charges_e": {"C": 0.17, "H": 0.08, "P": 2.1, "O": -1.31, "Cl": -0.56}, "charges_of_unlike_sites_e": {"C1": -0.04, "C2": -0.06, "C3": -0.03, "C4": -0.03, "C5": 0.0, "C6": -0.01, "C7": -0.01, "C8": 0.02, "C9": 0.03, "C10": 0.47, "C11": 1.53, "H1": 0.06, "H2": 0.05, "H3": 0.08, "H4": 0.11, "H5": 0.12, "H6": 0.08, "O1": -1.2, "O2": -1.38, "O3": -1.35}, "mean_basin_volumes_Å3": {"C": 9.8, "H": 6.1, "P": 17.0, "O": 15.6, "Cl": 31.7}}, "ground_state": {"method": "r²SCAN+rVV10", "program": "our DFT code", "energy_above_hull_meV_per_atom": 249, "magnetic_order": "none"}, "run_times": {"this_property": ["Our DFT code, r²SCAN+rVV10 single point with Bader charges (44 atoms, 96 k-points): 29 s on 16 vCPUs (Intel Xeon)."]}}